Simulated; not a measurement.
{"material": "amorphous Si₀.₇Hf₀.₃O₁.₇₁N₀.₁₉ on Si", "family": "amorphous insulators on silicon, germanium and other cubic channels", "design": {"channel": "Si", "host": "Si", "guest": "Hf", "share": 0.3, "nitrogen": 0.1}, "what": "band alignment of amorphous Si₀.₇Hf₀.₃O₁.₇₁N₀.₁₉ and Si(001), as the mean of 10 stacks", "method": "A stack is periodic, with two abrupt interfaces on Si(001), and has no native oxide, interlayer, hydrogen or fixed charge. The insulator has just enough extra anions to take the electrons of the faces' cut bonds. The insulator was melted and quenched between the faces by the learned potential PET-MAD, with every mass set to 25 u, under restraints that keep the channel whole, its back bonds free of anions, the anions apart and the film unpolarised. Then r²SCAN relaxed it for up to about eight steps at one k-point, with the channel's inner planes held, and lined up the two sides by the potentials at their atoms. The insulator's edges are medians over 6 cells of the glass alone, which PET-MAD quenched and r²SCAN relaxed. They are from PBE0 with 1/ε∞ of exact exchange, in one snapshot of PET-MAD's zero-point and 300 K vibrations. The channel's edges are HSE06's at r²SCAN's lattice, with the valence edge raised as spin–orbit coupling raises r²SCAN's. The code is our DFT code, but for the channel's lattice and spin–orbit shift and the glass's ε∞, which are VASP's. The optical permittivity is from r²SCAN in VASP.", "check_against_measurements": {"summary": "This method failed its check, against internal photoemission from one group on 12 channels and photoemission from seven groups on silicon. Between channels, a change in the insulator's conduction edge over the channel's valence edge was 0.68 eV off (root mean square), where 0.5 was allowed and predicting no change gives 0.70. A change of insulator was 0.69 eV off for electrons, against 0.64, and 0.87 for holes, against 0.92. Without silica, both were about twice as far off as predicting no change. Against internal photoemission, the conduction edges of insulators other than silica lay 0.5 eV too low on silicon, on average, and 0.5 eV too high on germanium. Barriers for holes were 0.7 eV too high on average, and Al₂O₃'s and HfO₂'s on silicon 0.9 to 2.3 eV too high. Nine of the alloy channels weren't compared, SiGe among them. The channel's gap, which the barrier for electrons subtracts, is unchecked, as are the density, the permittivity and the bonds.", "properties": {}}, "caveats": ["The potential feels no long-range field, and it sets where the ions near the interface end up, and so the interface's dipole. Melting eight pairs again in r²SCAN moved their mean barriers by up to 0.7 eV, and the standard errors leave that out.", "A stack has a gap if r²SCAN gives it over 0.3 eV at its one k-point. The others are averaged in, and the mean is unsound if they are the majority.", "By our own rule, a cell is partly crystallised if its cations' strongest Bragg peak is over half a perfect crystal's. Glassy ones have 0.15 to 0.4 of it, and some lie between.", "The hybrid's gaps of these glasses can miss those of real films by about 2 eV either way. Silica's is 9.9 eV against a measured 8.9 (Afanas'ev and Stesmans, 2000)."], "against_photoemission": "This very pair wasn't compared. In the check's Si₀.₆Hf₀.₄O₂ on Si, the insulator's conduction edge over the channel's valence edge is 0.28 eV above one group's measured value, and the barrier for holes is 1.22 eV above one group's measured value. Nitrogen moves the valence edge, and this design may miss by another amount.", "percent_of_stacks_with_a_gap": 90.0, "channel_gap_ev": 1.117, "values": {"electron_barrier_ev": 2.435, "hole_barrier_ev": 4.039, "insulator_gap_ev": 7.591, "density_g_cm3": 3.913, "optical_permittivity": 2.648}, "standard_errors_of_sampling": {"electron_barrier_ev": 0.235, "hole_barrier_ev": 0.233, "insulator_gap_ev": 0.209, "density_g_cm3": 0.074, "optical_permittivity": 0.04}, "standard_deviation_between_stacks_ev": 0.657, "with_the_glass_edges_from": {"r2scan": {"electron_barrier_ev": 1.47, "hole_barrier_ev": 2.301}, "hse06": {"electron_barrier_ev": 1.814, "hole_barrier_ev": 3.004}, "dielectric_dependent_pbe0_at_rest": {"electron_barrier_ev": 2.585, "hole_barrier_ev": 4.181}}, "partly_crystallised_but_counted_with_the_rest": {"stacks": "0 of 10", "cells_of_the_glass": "0 of 6"}, "definitions": "The barrier for holes is the channel's valence edge less the insulator's, and that for electrons is the insulator's conduction edge less the channel's. By our own rule, the glass's valence edge passes over one filled level for every 20 anions, which in oxides usually puts it 0.2 to 0.7 eV under the highest, and with nitrogen can put it further. Its conduction edge passes over up to as many empty levels that are spread over fewer than ten atoms.", "run_times": ["r²SCAN and HSE06 on the channel's crystal in our DFT code (8 atoms): 26 s on 16 vCPUs (Intel Xeon).", "melt, quench and vibrations of the glass with PET-MAD, 6 runs (116 atoms): 943 to 2,788 s each on 4 vCPUs (AMD EPYC, Intel Xeon).", "r²SCAN relaxation of the glass in our DFT code, 6 runs (116 atoms): 164 to 532 s each on 16 vCPUs (AMD EPYC, Intel Xeon).", "levels of the glass in our DFT code, once with HSE06 and twice with dielectric-dependent PBE0, 6 runs (116 atoms): 365 to 622 s each on 16 vCPUs (AMD EPYC, Intel Xeon).", "melt and quench of the insulator on the channel with PET-MAD, 10 runs (228 atoms): 996 to 1,320 s each on 16 vCPUs (AMD EPYC).", "r²SCAN relaxation of the stack in our DFT code, 10 runs (228 atoms): 113 to 448 s each on 16 vCPUs (Intel Xeon)."]}